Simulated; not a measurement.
{"formula": "Sr2ScGaO5", "space_group": "Cmc2_1", "property": "spin–orbit splittings at the band edges", "method": {"name": "r²SCAN with spin–orbit coupling", "program": "dft", "known_error": "In our tests on 11 semiconductors with no atom heavier than tellurium, r²SCAN's split-off energies were typically 5% under the measured ones (in Carrier and Wei, arXiv:cond-mat/0403409), while its gaps are usually too narrow, and its spin splittings have had only one test against measurement (Sakano et al., arXiv:1205.3005)."}, "notes": ["The bands, and so the gap, were made self-consistent with spin–orbit coupling, with no atom moved.", "The remaining notes are on the crystal's structure and ground state.", "The gap in r²SCAN is typically 20 to 30% too narrow, by our tests."], "caution": "The crystal's structure or ground state is in some doubt; see the notes after the results.", "values": {"r²SCAN_gap_without_the_coupling_eV": 3.88, "r²SCAN_gap_with_the_coupling_eV": 3.88, "valence_top_at": "Γ", "conduction_bottom_at": "Γ", "valence_spin_splitting_meV": 0, "valence_spin_splitting_coefficient_α_eV_Å": "under 0.05", "conduction_spin_splitting_meV": 0, "conduction_spin_splitting_coefficient_α_eV_Å": "under 0.05"}, "structure": {"cell": {"a": 3.283, "b": 14.19, "c": 10.525}, "sites": [["Sr", "4a", 0, 0.1068, 0], ["Sr", "4a", 0, 0.1369, 0.364], ["Sc", "4a", 0, 0.2146, 0.6515], ["Ga", "4a", 0, 0.4498, 0.2341], ["O", "4a", 0, 0.0479, 0.6465], ["O", "4a", 0, 0.2863, 0.0243], ["O", "4a", 0, 0.3194, 0.2836], ["O", "4a", 0, 0.3522, 0.6749], ["O", "4a", 0, 0.496, 0.8897]], "relaxed_in": "r²SCAN", "starting_structure": "a calculated one from the Alexandria database"}, "ground_state": {"method": "r²SCAN", "program": "dft", "energy_above_hull_meV_per_atom": 64, "magnetic_order": "none"}, "notes_on_the_results": {"notes": ["Without the coupling, neither edge is a threefold level that lies clear of the other bands, so no split-off energy is given.", "Spins at the valence edge: the band's two branches lie within 1 meV of each other. Near Γ they have no splitting that is linear in k, or one with a coefficient under 0.05 eV Å. The fit gives about 0.021, which is too small to be resolved here.", "Spins at the conduction edge: the band's two branches lie within 1 meV of each other. Near Γ they have no splitting that is linear in k, or one with a coefficient under 0.05 eV Å. The fit gives about 0.025, which is too small to be resolved here.", "The remaining notes are on the crystal's structure and ground state.", "The crystal lies 64 meV per atom above another structure of this formula, one from the Materials Project in space group Ima2."]}, "run_times": {"this_property": ["r²SCAN+SOC single point with band energies (18 atoms, 81 k-points, with a search for the band edges over many further k-points): 52 s on 16 vCPUs (AMD EPYC)."]}}